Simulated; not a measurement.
{"formula": "CaIr2In5", "space_group": "Immm", "property": "optical response and colour of a metal", "method": {"name": "r²SCAN", "program": "dft", "known_error": "In our tests on 21 metals, its reflectance near 633 nm missed the measured one by 4 percentage points in the median, but by 19 to 28 in copper, TiN and AuAl₂, and in an earlier test by 38 in VN."}, "notes": ["The spectrum is that of independent particles, without local fields or spin–orbit coupling. The free electrons' damping isn't calculated, but taken as 0.1 eV. The transitions between bands are smeared by 0.1 eV, and their lifetimes, which would smooth peaks and dips, are left out.", "A reflectance is a flat surface's at normal incidence, and the colour is that of its mirror reflection in daylight. They and ε are means over polarisations. The film is free-standing and has that mean ε, and the sunlight is AM1.5G. The sphere is far smaller than the wavelength, and a value for a range is a mean over photon energy. The dip is the lowest clear local minimum from 390 to 750 nm, and its place is only rough.", "The lowest plasmon is taken as the first energy at which ε₁ rises through zero with an ε₂ under 2, or under 5 if that zero is sharp. The strongest peak of energy loss can lie far higher. Over 8 eV ε₁ often grazes zero, so the plasmon can be many eV wide, and another zero could have counted. Its energy hasn't been tested against measurement."], "structure": {"cell": {"a": 4.1, "b": 8.085, "c": 10.927}, "sites": [["Ca", "2a", 0, 0, 0], ["Ir", "4j", 0.5, 0, 0.2604], ["In", "2d", 0.5, 0, 0.5], ["In", "8l", 0, 0.2045, 0.3498]], "relaxed_in": "r²SCAN", "starting_structure": "a guess, made by putting other elements into a known structure and scaling its cell"}, "values": {"unscreened_plasma_energy_of_free_electrons_eV": 4.19, "least_unscreened_plasma_energy_over_polarisations_eV": 3.76, "polarisation_of_plasmon_and_onset": "along a", "lowest_plasmon_eV": 12.64, "interband_onset_eV": null, "reflectance_percent": {"450 nm": 50, "550 nm": 57, "633 nm": 56, "650 nm": 55}, "permittivity_at_633_nm": {"ε1": -1.7, "ε2": 20}, "dip_in_reflectance": {"wavelength_nm": 390, "reflectance_percent": 42}, "interband_ε2": {"0.5 eV": 56, "0.75 eV": 44, "1 eV": 33, "1.25 eV": 29, "1.5 eV": 21, "2 eV": 19, "3 eV": 9.7, "5 eV": 6.8}, "plasmonic_quality_−ε1/ε2_at_633_nm": 0.09, "colour_CIELAB": {"L*": 79, "a*": -1, "b*": 7, "C*": 7}, "sunlight_absorbed_by_an_opaque_piece_percent": 41, "daylight_through_a_10_nm_film_percent": 27, "width_of_hyperbolic_range_eV": 0.0, "absorption_of_a_small_sphere_in_water_um2_per_um3": {"400 to 700 nm": 19, "700 to 1350 nm": 5.8}, "mean_interband_ε2_from_800_to_2500_nm": 36}, "ground_state": {"method": "r²SCAN", "program": "dft", "energy_above_hull_meV_per_atom": 75, "magnetic_order": "none"}, "notes_on_the_results": {"notes": ["The free electrons' plasma energy is 4.19 eV (4.7 along a, 4.0 along b and 3.8 along c). The plasmon is given for light polarised along a, where the crystal conducts best. That polarisation's ε₁ first rises through zero at 2.72 eV, but with an ε₂ of 9.5 that is too damped to count as a plasmon. The lowest zero that is sharp, or has little loss, is the plasmon at 12.64 eV.", "Up to 8 eV, the mean ε₂ of the transitions between bands has a local peak of 12 at 3.8 eV. For light polarised along a, the ε₂ of the transitions between bands is already over 1 at 0.3 eV, the lowest energy that is looked at, so no onset is given. A clear window, in which it stays under 1 just above the plasmon, is looked for only where the plasmon lies under 5 eV.", "At 633 nm, by axis, ε is −2.0 + 17i along a, −8.9 + 21i along b and 5.9 + 21i along c. Depending on the polarisation, it reflects 53% along a, 64% along b and 51% along c, a contrast of 13 points.", "The absorption of a small sphere of it in water has no strong, clear peak between 0.5 and 5 eV, but rises to 75 μm² per μm³ by 5 eV. The sphere's plasmon needs ε₁ near −3.5 and a small ε₂.", "From 2.73 eV to 3.92 eV, ε₁ is negative for one polarisation and positive for another, and that is the widest of several such stretches. But to count as hyperbolic it has to be larger in size than ε₂ in both, and no such range is 0.05 eV wide. Within that stretch it comes nearest at 3.68 eV, where ε is 3.0 + 12i along a, −2.8 + 12i along b and 1.6 + 12i along c."]}, "run_times": {"this_property": ["r²SCAN single point with independent-particle optics (8 atoms, 384 k-points, 96-point k-mesh for the optics, 124 bands, k·p interpolation between the k-points): 76 s on 4 vCPUs (AMD EPYC)."]}}